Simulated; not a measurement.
{"formula": "C5H11MnNO6", "space_group": "Cc", "property": "band gap and magnetic moments under pressure", "method": {"name": "r²SCAN+U+rVV10 (U = 1.7 eV on Mn), from cells of slightly less and more volume with the shape and atoms relaxed, at 0 K", "program": "dft", "known_error": "In our tests of r²SCAN on nine mostly stiff crystals without moments, the gap's dE/d ln V was on average 1.0 eV from the measured one and its dE/dP 7 meV per GPa, though a soft crystal's error per GPa can be many times that, and those tests say nothing of a magnet's slopes."}, "notes": ["The remaining notes are on the crystal's structure and ground state.", "In our tests on oxides of divalent Mn or Ni, the gap in r²SCAN with a U was mostly too narrow, by up to 1.8 eV.", "r²SCAN+U+rVV10 can choose the wrong magnetic order, or give one to a crystal that really has none."], "caution": "The crystal's structure or ground state is in some doubt; see the notes after the results.", "structure": {"cell": {"a": 14.338, "b": 8.313, "c": 8.728, "beta": 121.8}, "sites": [["N", "4a", 0.0039, 0.1976, 0.0073], ["H", "4a", 0.0116, 0.3926, 0.8612], ["H", "4a", 0.0631, 0.2072, 0.8339], ["H", "4a", 0.0535, 0.336, 0.5186], ["H", "4a", 0.114, 0.3622, 0.199], ["H", "4a", 0.1129, 0.1676, 0.2863], ["H", "4a", 0.1766, 0.1968, 0.1595], ["H", "4a", 0.2701, 0.0425, 1.0295], ["H", "4a", 0.2964, 0.4369, 0.4468], ["H", "4a", 0.4179, 0.2626, 0.2275], ["H", "4a", 0.4418, 0.2531, 0.5212], ["H", "4a", 0.4914, 0.4265, 0.49], ["Mn", "4a", 0.3025, 0.2514, 0.7679], ["C", "4a", 0.0544, 0.2031, 0.5201], ["C", "4a", 0.1094, 0.2331, 0.1755], ["C", "4a", 0.2655, 0.4752, 0.005], ["C", "4a", 0.3298, 0.0281, 0.514], ["C", "4a", 0.4984, 0.2368, 0.3451], ["O", "4a", 0.1448, 0.1317, 0.6037], ["O", "4a", 0.2515, 0.3331, 0.948], ["O", "4a", 0.2467, 0.4752, 0.622], ["O", "4a", 0.3572, 0.1644, 0.5899], ["O", "4a", 0.3663, 0.03, 0.9237], ["O", "4a", 0.4629, 0.3682, 0.9358]], "relaxed_in": "r²SCAN+U+rVV10 (U = 1.7 eV on Mn)", "starting_structure": "a measured one from the Crystallography Open Database"}, "values": {"gap_slope_with_pressure_meV_per_GPa": -164, "gap_slope_with_log_volume_eV": 3.98, "least_direct_gap_slope_with_log_volume_eV": 3.8, "log_moment_slope_with_log_volume": 0.02, "hydrostatic_bulk_modulus_GPa": 24.3}, "ground_state": {"method": "r²SCAN+U+rVV10", "program": "dft", "energy_above_hull_meV_per_atom": 120, "band_gap_eV": 3.71, "magnetic_order": "antiferromagnetic"}, "notes_on_the_results": {"notes": ["With 2% less and more volume (steps of 0.02 in ln V), and the shape and atoms relaxed, in the same magnetic order, the pressure changes by +0.50 and −0.47 GPa, which is a bulk modulus of 24.3 GPa. Each 1% of volume changes a by 0.10%, b by 0.11% and c by 0.52%, and the angles too.", "The r²SCAN+U+rVV10 gap changes by −78 meV when squeezed and by +81 meV when stretched, so dE/d ln V is 3.98 eV and dE/dP is −163.7 meV per GPa.", "The least direct gap changes by −74 meV when squeezed and by +78 meV when stretched, so its dE/d ln V is 3.80 eV and its dE/dP is −156.6 meV per GPa.", "The integral of the spin density's size, which is 0.21 μB per atom, changes by −0.04% when squeezed and by +0.04% when stretched, so d ln m/d ln V is 0.02.", "The remaining notes are on the crystal's structure and ground state.", "In rougher runs, whose k-points may differ, another magnetic order lies only 2.3 meV per Mn above the one that is given, and has a gap in r²SCAN+U+rVV10 that is about 0.4 eV narrower."]}, "run_times": {"this_property": ["r²SCAN+U+rVV10 relaxation in a fixed cell, 9 runs (48 atoms, 96 k-points, spin-polarised): from 2.1 min (4 steps) to 6.0 min (10 steps) on 16 vCPUs (AMD EPYC), summing to 34 min.", "r²SCAN+U+rVV10 single point with band energies, 3 runs (48 atoms, 96 k-points, spin-polarised): from 71 s to 83 s (both of those: bands at 48 k-points) on 16 vCPUs (AMD EPYC), summing to 3.9 min.", "Together these used 10 vCPU-hours."]}}